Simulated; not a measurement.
{"series": "Capture at the levels of Cu_Si in SiGe, ordered as zinc blende (the real alloy is random)", "what_changes": "the charge", "about": "These values are gathered from the members' own records, and the series may have further members that aren't given here. A pair of members is compared in the methods that have both. The methods disagree on it if two put it in opposite orders, each by more than any stated margin, and it's otherwise too close to tell if one is within that margin. Signs are counted likewise. A percentage is null where the mean size is within the margin. Agreement between methods doesn't show that they're right.", "quantities": [{"quantity": "the level above the valence band, in eV", "methods_and_checks": ["DFT, in supercells of 120 to 224 sites, with the screened hybrid HSE06, r²SCAN with 1/ε∞ of exact exchange (DD-r²SCAN), the middle-range hybrid HISS and plain r²SCAN. Each has its own band edges and its own curves, along the line between the two charges' minima. A small v is a vacancy. HSE06's levels passed their lab check, missing 55 measured ones, mostly in Si, Ge and GaN, by 0.13 eV on average (10% of the gap), while HISS's and r²SCAN's failed it. HSE06's differences within a host missed by 0.14 eV, nearly their own mean size, its only three in oxides were about 0.4 eV too shallow, and no gate oxide or silicon nitride was checked."], "members": [{"member": "(0/-1)", "note": "Its own record has further notes.", "HSE06": 0.29, "r²SCAN": 0.22}, {"member": "(-1/-2)", "note": "Its own record has further notes.", "HSE06": 0.7, "DD-r²SCAN": 0.68, "HISS": 0.82, "r²SCAN": 0.56}, {"member": "(-2/-3)", "note": "It's outside the gap in r²SCAN.", "HSE06": 1.04, "DD-r²SCAN": 1.03, "HISS": 1.22, "r²SCAN": 0.87}]}, {"quantity": "the mean of the two charges' relaxation energies, in eV", "methods_and_checks": ["DFT, in supercells of 120 to 224 sites, with the screened hybrid HSE06, r²SCAN with 1/ε∞ of exact exchange (DD-r²SCAN), the middle-range hybrid HISS and plain r²SCAN. Each has its own band edges and its own curves, along the line between the two charges' minima. A small v is a vacancy. These missed their lab check: 20 in HSE06, mostly in GaN, were too large by 0.17 eV on average (53% of their mean), as an offset and not a factor, though changes within a host were good to 28%."], "members": [{"member": "(0/-1)", "note": "Its own record has further notes. HSE06's and DD-r²SCAN's rest on an extended curve.", "HSE06": 0.15, "DD-r²SCAN": 0.14, "r²SCAN": 0.03}, {"member": "(-1/-2)", "note": "Its own record has further notes.", "HSE06": 0.08, "DD-r²SCAN": 0.07, "r²SCAN": 0.05}, {"member": "(-2/-3)", "HSE06": 0.11, "HISS": 0.13, "r²SCAN": 0.08}]}, {"quantity": "the classical barrier to capturing an electron, in eV, where the level is in the gap and the curves give one under 2.5", "methods_and_checks": ["DFT, in supercells of 120 to 224 sites, with the screened hybrid HSE06, r²SCAN with 1/ε∞ of exact exchange (DD-r²SCAN), the middle-range hybrid HISS and plain r²SCAN. Each has its own band edges and its own curves, along the line between the two charges' minima. A small v is a vacancy. These missed their lab check: half of 16 in HSE06 were 0.12 to 2.3 eV where the measured activation energy is under 0.09, so a high one doesn't show that the real capture is slow."], "members": [{"member": "(0/-1)", "note": "Its own record has further notes. HSE06's is not found, as the level stops moving. DD-r²SCAN's rests on an extended curve."}, {"member": "(-1/-2)", "note": "Its own record has further notes."}, {"member": "(-2/-3)", "HSE06": 0.01, "DD-r²SCAN": 0.0, "HISS": 0.0}]}, {"quantity": "the classical barrier to capturing a hole, in eV, where the level is in the gap and the curves give one under 2.5", "methods_and_checks": ["DFT, in supercells of 120 to 224 sites, with the screened hybrid HSE06, r²SCAN with 1/ε∞ of exact exchange (DD-r²SCAN), the middle-range hybrid HISS and plain r²SCAN. Each has its own band edges and its own curves, along the line between the two charges' minima. A small v is a vacancy. These missed their lab check: half of 16 in HSE06 were 0.12 to 2.3 eV where the measured activation energy is under 0.09, so a high one doesn't show that the real capture is slow."], "members": [{"member": "(0/-1)", "note": "Its own record has further notes. HSE06's, HISS's and r²SCAN's rest on an extended curve."}, {"member": "(-1/-2)", "note": "Its own record has further notes. HSE06's is not found, as too few points count."}, {"member": "(-2/-3)", "note": "HSE06's, DD-r²SCAN's and HISS's rest on an extended curve."}]}]}